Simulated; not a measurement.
{"formula": "AgGaSe2", "space_group": "I-42d", "property": "each d shell's own U and V, and the gap and moments with them", "method": {"name": "linear response for U and V, starting from the crystal as relaxed in r²SCAN", "program": "dft", "settings": {"element": "Ag"}, "run_in": "PBEsol+U+V", "as_run": ["Linear response in the DFT code, in PBEsol, gives this crystal no U. Ag has a full d shell, with every orbital at least 98% filled, and a full shell barely responds to a shift of its levels, so that a U from it would mean nothing."], "in_general": "U, the repulsion within a d shell, and V, that with the ligands' p shells, come from their occupations' response to shifted levels, self-consistently in PBEsol, on the ground state's structure and magnetic order. A U belongs to its functional and orbitals, here the 2+ ions'. Gaps missed measured ones by 0.7 eV on average. A 3d oxide's valence top can be falsely O p, as in LiCoO₂. The DFT code calculates the states, their responses and each U and V. Our own scripts take means, gaps and orbitals' shares from its outputs, and the middle of any V that it gives only as a range."}, "structure": {"cell": {"a": 6.016, "c": 10.995}, "sites": [["Ag", "4a", 0, 0, 0], ["Ga", "4b", 0, 0, 0.5], ["Se", "8d", 0.2823, 0.25, 0.125]], "relaxed_in": "r²SCAN", "starting_structure": "a measured one from the Crystallography Open Database"}, "values": {"mean_U_by_linear_response_in_eV": null, "mean_V_to_the_ligands_by_linear_response_in_eV": null, "band_gap_by_PBEsol+U+V_in_eV": null, "largest_moment_of_an_atom_by_PBEsol+U+V_in_μB": null, "d_share_of_the_valence-band_top_by_PBEsol+U+V_in_%": null}, "notes_on_the_results": {"notes": ["Linear response in the DFT code, in PBEsol, gives this crystal no U. Ag has a full d shell, with every orbital at least 98% filled, and a full shell barely responds to a shift of its levels, so that a U from it would mean nothing."]}, "run_times": {"this_calculation": ["PBEsol+U+V ground state (8 atoms, 2×2×2 k-mesh): 4 s on 16 vCPUs (Intel Xeon)."]}}